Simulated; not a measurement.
{"formula": "MnSnSb2O8", "space_group": "Cmmm", "property": "surface energy and work function", "of": {"face": "(0 0 1)", "terminations": ["half a plane of SbO2, with SnO2 at 1.56 Å beneath it as cut", "half a plane of SbO2, with MnO2 at 1.60 Å beneath it as cut"]}, "method": {"name": "r²SCAN on a slab", "program": "dft", "known_error": "In our r²SCAN tests on four faces of Fe and Ni, work functions were 0.25 to 1.0 eV too low, and Fe's mean surface energy matched measurement; other magnets' are untested."}, "notes": ["The surface stress is rough: in our test on one face of a metal, it went from 0.8 to 1.9 N/m with the mesh and the thickness.", "The moments are sizes, for each element's outermost atoms, however deep those lie. Each is within a sphere whose radius is about 0.4 of its atom's shortest bond, so a change in that bond at the face changes the value by that alone.", "The cut leaves half of one plane on each side, and a face that ends in a whole plane can have very different values.", "The cut breaks 8.9 Sb–O (2.01 to 2.06 Å), 4.4 Mn–O (2.10 Å) and 4.4 Sn–O (2.03 Å) bonds per nm², for the two new faces together.", "The slab's two sides differ, so its energy and stress are their means, and any pair of numbers is in the order of the terminations.", "The slab's atoms weren't shaken in DFT, so any distortion that orders the orbitals at the face may have been missed. In our tests with a U on six faces whose ions have a choice of orbitals, shaking lowered two surface energies, by 12 and 23%.", "The slab is bare and stoichiometric. A learned potential (PET-OMat) chose its cut and starting positions, from which r²SCAN relaxed it, with its middle held. A reconstruction may have been missed, and no other thickness was tried.", "The values leave out spin–orbit coupling.", "The remaining notes are on the crystal's structure and ground state.", "Without a U, r²SCAN can turn an insulating oxide or halide with moments into a metal.", "r²SCAN can give a metal moments that are too large, or that the real one lacks, and can choose the wrong order."], "caution": "Some of these results are doubtful; see the notes after them.", "values": {"mean_surface_energy_J_per_m2": 1.23, "work_function_eV": [5.77, 5.49], "mean_tensile_surface_stress_averaged_over_directions_N_per_m": 2.1, "outer_atoms_move_out_from_slab_middle_A": [{"Sb": -0.05, "O": -0.07}, {"Sb": -0.08, "O": -0.33}], "moment_within_spheres_of_topmost_atoms_μB": [{"Mn": 3.66}, {"Mn": {"least": 2.37, "greatest": 3.1}}], "their_moment_within_spheres_in_the_crystal_μB": [{"Mn": 4.06}, {"Mn": 4.06}]}, "structure": {"cell": {"a": 6.581, "b": 6.856, "c": 6.318}, "sites": [["Mn", "2a", 0, 0, 0], ["Sn", "2d", 0, 0, 0.5], ["Sb", "4l", 0, 0.5, 0.2463], ["O", "4i", 0, 0.3141, 0], ["O", "4j", 0, 0.3108, 0.5], ["O", "8o", 0.2023, 0, 0.2564]], "relaxed_in": "r²SCAN", "starting_structure": "a calculated one from the Alexandria database", "slab": {"atoms": 48, "thickness_A": 12.6, "surface_cell": {"a": 4.75, "b": 9.5, "gamma": 92.3}}}, "ground_state": {"method": "r²SCAN", "program": "dft", "energy_above_hull_meV_per_atom": 28, "magnetic_order": "antiferromagnetic"}, "notes_on_the_results": {"notes": ["The slab was started in the crystal's magnetic order, and no other was tried at the face. Some Mn atoms near a face lost over 1.5 μB. That may be real, but the run may also have settled in a higher state, which would make its values false.", "In r²SCAN+U (U = 1.7 eV on Mn) the crystal is a metal. Here it's relaxed and cut without the U, which our slabs keep only for closed shells, or for magnets with a clear gap. The slab's d or f electrons may still have settled in other orbitals than the crystal's, which isn't checked directly.", "Another cut of this face gives 1.46 J/m², as the mean of its two sides.", "Another cut of this face gives 1.64 J/m²."]}, "run_times": {"this_property": ["The learned potential PET-OMat, first guess at the structure, which DFT may not use (24 atoms): 9 s on 4 vCPUs (AMD EPYC).", "The learned potential PET-OMat, screening and relaxations of candidate slabs, 4 runs: from 1.8 min (at most 96 atoms, 1 face) to 5.2 min (at most 96 atoms, 10 faces) on 16 vCPUs (AMD EPYC), summing to 13 min.", "r²SCAN relaxation in a fixed cell, 5 runs (spin-polarised, cell with vacuum): from 2.0 min (48 atoms, 32 k-points, 5 steps) to 6.5 min (48 atoms, 32 k-points, 13 steps) on 16 vCPUs (AMD EPYC), summing to 16 min.", "r²SCAN single point, 8 runs (spin-polarised): from 51 s (24 atoms, 792 k-points) to 3.6 min (48 atoms, 72 k-points, cell with vacuum) on 16 vCPUs (AMD EPYC), summing to 18 min.", "Together these used 12 vCPU-hours.", "These runs were for 5 cuts of its faces together."]}}